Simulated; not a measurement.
{"formula": "ZrNb2P", "space_group": "Cmcm", "property": "relaxed structure and formation energy", "method": {"name": "r²SCAN", "program": "our DFT code", "known_error": "On compounds other than oxides and halides in our tests, it missed measured formation enthalpies by 0.06 eV per atom and volumes by 1.6% on average. Its competing phases and elements may have used any of our builds. Put on one zero, their energies agreed within 0.13 meV per atom in nine of ten, but about one magnetic run in fifty ended in another state."}, "notes": ["A learned potential took the relaxation's first steps, and DFT finished it. No distortion of lower symmetry was looked for, except any that an order of spins or orbitals brings, so the crystal may be unstable against one.", "The hull is built from a list of measured and predicted phases of these elements, in the same method. Most of those were relaxed by a learned potential and then loosely by DFT, which in a few left the potential's cell as it was.", "In our tests the cohesive energies of 22 transition metals missed by 0.4 eV per atom on average, and a compound carries its elements' errors in proportion.", "The states at the Fermi level are averaged over about 0.1 eV.", "The formation energy is relative to ω-Zr (lower in r²SCAN than its usual form), bcc Nb and black P (measured enthalpies usually start from red P or else from white P, which lies higher).", "Our list of phases has no other structure of this formula, so none was compared."], "values": {"formation_energy_eV_per_atom": -0.87, "energy_above_hull_meV_per_atom": 31, "cohesive_energy_eV_per_atom": 6.36, "band_gap_eV": 0.0, "states_at_fermi_level_per_eV_per_atom": 0.41, "unenhanced_sommerfeld_coefficient_mJ_per_K2_per_mol_of_atoms": 0.97, "density_g_per_cm3": 7.22, "volume_Å3_per_atom": 17.71, "magnetic_order": "none", "dimensions_of_bonding": 3, "is_polar": false, "nearest_neighbours_Å": {"Nb–P": 2.55, "Zr–P": 2.77}, "neighbours": {"Zr": "3 P (2 at 2.77 and 1 at 2.86 Å), 10 Nb (4 at 3.05, 4 at 3.20 and 2 at 3.46 Å) and 2 Zr at 3.54 Å", "Nb": "3 P (2 at 2.55 and 1 at 2.65 Å), 6 Nb (4 at 2.80 to 3.16 and 2 at 3.54 Å) and 5 Zr (2 at 3.05, 2 at 3.20 and 1 at 3.46 Å)", "P": "6 Nb (4 at 2.55 and 2 at 2.65 Å) and 3 Zr (2 at 2.77 and 1 at 2.86 Å)"}, "lowest_mixture_of_other_formulas": [{"formula": "ZrNbP", "space_group": "Pnma", "share_of_atoms": 0.75, "formation_energy_eV_per_atom": -1.201, "structure_is_from": "the Materials Project"}, {"formula": "Nb", "share_of_atoms": 0.25}], "energy_above_that_mixture_meV_per_atom": 31}, "structure": {"cell": {"a": 3.536, "b": 9.983, "c": 8.027}, "sites": [["Zr", "4c", 0, 0.0416, 0.25], ["Nb", "8f", 0, 0.3497, 0.0535], ["P", "4c", 0, 0.7549, 0.25]], "relaxed_in": "r²SCAN", "before_relaxation": {"source": "a calculated one from the Alexandria database", "space_group": "Cmcm", "cell": {"a": 3.548, "b": 10.007, "c": 8.044}, "sites": [["Zr", "4c", 0, 0.042, 0.25], ["Nb", "8f", 0, 0.3506, 0.0537], ["P", "4c", 0, 0.7547, 0.25]]}}, "repeats": [{"of": "relaxation and ground state", "report": ["VASP relaxed ZrNb₂P again in r²SCAN, from our DFT code's structure but with its own starting spins, with VASP's own PAW files and energies of the elements. Our DFT code's values are in brackets.", "It has space group Cmcm, with a = 3.533 Å (3.536 Å), b = 9.983 Å (9.983 Å), c = 8.032 Å (8.027 Å), and no atom shifted by more than 0.001 Å within the cell.", "Formation energy: −0.869 eV per atom (−0.870).", "Volume: 17.71 Å³ per atom (17.71).", "Gap: 0.00 eV (0.00)."], "run_times": {"this_calculation": ["The learned potential PET-OMat, finite-difference Hessian to precondition DFT's relaxation, 2 runs (8 atoms): 12 s each on 4 vCPUs (AMD EPYC)."]}}], "notes_on_the_results": {"notes": ["Through its 3 P, Zr shares edges with 2 Nb, and corners with 6 Zr (Zr–P–Zr 79 to 140°) and 14 Nb. Through its 3 P, Nb shares edges with 1 Zr and 3 Nb, and corners with 7 Zr and 9 Nb (Nb–P–Nb 88 to 136°).", "No lower state came from starting with parallel spins."]}, "run_times": {"relaxation_and_ground_state": ["The learned potential PET-MAD, first guess at the structure, which DFT may not use (8 atoms): 15 s on 4 vCPUs (AMD EPYC).", "Our DFT code, r²SCAN single point, 5 runs (8 atoms): from 7 s (240 k-points, light settings) to 18 s (600 k-points) on 4 vCPUs (AMD EPYC), summing to 61 s.", "Our DFT code, r²SCAN relaxation (8 atoms, 288 k-points, 7 steps): 11 s on 16 vCPUs (AMD EPYC).", "Our DFT code, r²SCAN single point with band energies (8 atoms, 324 k-points, bands at 274 k-points): 9 s on 16 vCPUs (AMD EPYC).", "Together these used 10 vCPU-minutes."]}}